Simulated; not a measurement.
{"formula": "Ag2MgF8", "space_group": "P2_1/c", "property": "electric field gradients and quadrupole couplings", "method": {"name": "r²SCAN", "program": "dft", "known_error": "In our tests on 74 crystals, 83 quadrupole couplings of various elements lay typically 10% from the measured ones, and within 25% four times in five, though small ones can be far off."}, "notes": ["The gradients are for atoms at rest. Vzz is the tensor's principal value of largest size. A coupling is the size of eQVzz/h, for the isotope's tabulated quadrupole moment Q (Stone, IAEA, INDC(NDS)-0833, 2021). A site's number counts its element's sites in the structure's order.", "The remaining notes are on the crystal's structure and ground state.", "In our tests on oxides and fluorides of Cu or Ag that is beyond divalent, the gap in r²SCAN was typically 45 to 65% narrower than HSE06's, which may itself be too wide."], "structure": {"cell": {"a": 5.47, "b": 5.186, "c": 10.903, "beta": 108.99}, "sites": [["Ag", "4e", 0.3609, 0.2227, 0.3263], ["Mg", "2a", 0, 0, 0], ["F", "4e", 0.0601, 0.1381, 0.1795], ["F", "4e", 0.1585, 0.2013, 0.4425], ["F", "4e", 0.3334, 0.6908, 0.5306], ["F", "4e", 0.4389, 0.7305, 0.2871]], "relaxed_in": "r²SCAN", "starting_structure": "a guess, made by putting other elements into another crystal's structure, and relaxing or resizing it with learned potentials"}, "values": {"sites": {"Ag": {"Vzz_1e21_V_per_m2": -23.6, "asymmetry": 0.09}, "Mg": {"Vzz_1e21_V_per_m2": -0.81, "asymmetry": 0.52, "Vzz_axis": "at 21° to its shortest bond (to F)", "isotope": "25Mg", "quadrupole_coupling_size_MHz": 3.89, "highest_NQR_line_MHz": 1.11}, "F1": {"Vzz_1e21_V_per_m2": 20.2, "asymmetry": 0.13}, "F2": {"Vzz_1e21_V_per_m2": 19.7, "asymmetry": 0.21}, "F3": {"Vzz_1e21_V_per_m2": 20.8, "asymmetry": 0.14}, "F4": {"Vzz_1e21_V_per_m2": 24.2, "asymmetry": 0.17}}}, "ground_state": {"method": "r²SCAN", "program": "dft", "energy_above_hull_meV_per_atom": 0, "magnetic_order": "none"}, "run_times": {"this_property": ["r²SCAN single point with electric field gradients (22 atoms, 140 k-points): 10 s on 16 vCPUs (AMD EPYC)."]}}